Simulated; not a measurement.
{"reaction": "MnCp(CO)2(N2) → MnCp(CO)(N2) + CO", "what": "Loss of CO from dicarbonyl(cyclopentadienyl)(dinitrogen)manganese as a neutral molecule, in the gas", "ligands": {"Cp": "cyclopentadienyl", "CO": "carbonyl", "N2": "dinitrogen"}, "about": "Each species is calculated as one uncharged molecule in vacuum, in its lowest form found, whatever its form in a real solid, liquid or vapour. Molecules are chosen to fill series, and some have never been made.", "series": ["Loss of CO from MnCp(CO)2Z (Z neutral) as a neutral molecule, in the gas"], "method": {"program": "The DFT code, in Gaussian basis sets, with all electrons and scalar relativity (X2C).", "structures": "Shapes, conformers and spins were searched with the learned potential OrbMol-v2. The lowest few of each spin were then relaxed in PBE0-D3(BJ), which also gave the harmonic vibrations. That used x2c-TZVPPall on C and H, and the energies' basis on other atoms.", "energies": "Single points on those structures, each with a search for lower electronic states, in x2c-TZVPPall (quadruple zeta from K on) with added diffuse functions, and with no counterpoise correction. Open shells are unrestricted, and so is a singlet where that lowers it. Each species has the spin that is lowest in ωB97M-V, which is the main method. ωB97M(2) is a double hybrid. Its second-order term can fail badly for a partly filled d shell, above all in the first row.", "CCSD(T)": "On restricted Hartree–Fock orbitals, in x2c-TZVPPall, plus MP2's change on going to x2c-QZVPPall with added diffuse functions. Hf to Hg instead have cc-pwCVTZ-PP and cc-pwCVQZ-PP, with core potentials. The valence is correlated, with any shells just under it, and the rest is frozen. It isn't extrapolated to a complete basis.", "thermal_terms": "An ideal gas at 1 bar, of rigid rotors with PBE0-D3(BJ)'s unscaled harmonic vibrations. The entropy of modes under about 100 cm⁻¹ is damped by Grimme's formula. Only one conformer counts, so entropies and free energies of floppy molecules are rough. All the methods share these terms, and the spin–orbit shift.", "charges_and_bond_orders": "Intrinsic charges and spin populations come from the DFT code's own form of intrinsic atomic orbitals, and bond orders are Wiberg–Mayer indices in similar orbitals.", "spin_orbit_coupling": "Only degenerate radicals' first-order lowering is counted, from their PBE0 orbitals, or for a free atom from the DFT code's built-in PBE atom."}, "check_against_measurements": "On 25 measured binding enthalpies of neutral ligands (mostly CO on transition metals, and amines and ethers on group 13), ωB97M-V is off by a mean of 13 kJ/mol (12%), and misses the marks that were set beforehand. Its changes between like molecules are 52% off, and 23 of the 27 clear ones have the right sign. The other methods' mean errors are PBE0-D3(BJ) 14% (a miss), r²SCAN-D4 17% (a miss), ωB97M(2) 27% (a miss), CCSD(T) 9.9% on 18. CCSD(T)'s leaves out 2 cases with a free Cu atom or opposed spins, withheld by a rule made after this check showed that such values can be far off.", "check_of_the_search": "Of 139 random reactions that were searched again, with 2.5 times the effort and other random starts, 0 of 263 species and 2 of 32 saddles came out over 4 kJ/mol lower. The largest fall in a barrier was 41 kJ/mol (13%). The reaction enthalpies moved by a mean of 0.1 kJ/mol (0.04%). That leaves out 1 whose repeat hadn't ended.", "doubts": ["Some of these results are doubtful; see the notes after them."], "products_less_reactants": {"enthalpy_at_298_K_kJ_per_mol": {"ωB97M-V": 154.4, "PBE0-D3(BJ)": 172.4, "r²SCAN-D4": 212.4, "ωB97M(2)": 277.4, "CCSD(T)": 197.7}, "agreement": "The 5 values agree on its sign. They span 123 kJ/mol, or 80% of ωB97M-V's.", "its_parts_kJ_per_mol": {"ωB97M-V electronic energy": 165.1, "spin–orbit shift": 0.0, "PBE0-D3(BJ) zero-point energy": -15.5, "heating to 298 K": 4.8}, "PBE0-D3(BJ)_entropy_at_298_K_J_per_mol_K": 177, "ωB97M-V_Gibbs_energy_at_1_bar_kJ_per_mol": {"298 K": 102, "500 K": 65, "700 K": 30}, "D3(BJ)_dispersion's_part_of_PBE0's_value_kJ_per_mol": 12.1}, "the_broken_bond_in_PBE0-D3(BJ)": {"ligand": "CO", "distances_Å": {"Mn–C": 1.779}, "bond_order": 1.02, "relaxed_force_constant_N_per_m": 322, "ligand's_intrinsic_charge_e": -0.12, "ligand's_Bader_charge_e": -0.25, "electronic_energy_to_part_the_unrelaxed_fragments_kJ_per_mol": 228, "their_relaxation_afterwards_kJ_per_mol": {"the rest": -43, "the ligand": -3}}, "ceilings_on_the_rate": {"method": "A rough ceiling, as no path was searched: the equilibrium constant, times the rate at which the two products would rejoin if every collision of hard spheres 5 Å across did so, and at most kT/h. A barrier to rejoining, a change of spin or the need to line up makes the real rate lower, perhaps by powers of ten. It's the forward rate alone, in the high-pressure limit, so a small molecule at a reactor's pressure can be far slower, and a surface far faster. The rates aren't checked against measurements, and an error of 10 kJ/mol changes one 8-fold at 300 °C. The methods share their entropies, whose error can be tenfold too, and isn't in the spread.", "200 °C": {"log10_of_the_rate_per_s": {"ωB97M-V": 2.1, "PBE0-D3(BJ)": 0.2, "r²SCAN-D4": -4.3, "ωB97M(2)": -11.4, "CCSD(T)": -2.6}, "spread_across_methods_in_powers_of_ten": 13.6, "in_ωB97M-V": {"set_by": "the products' parting", "ΔH_kJ_per_mol": 154, "log10_of_the_prefactor_of_exp(−ΔH/RT)_per_s": 19.2}}, "300 °C": {"log10_of_the_rate_per_s": {"ωB97M-V": 5.1, "PBE0-D3(BJ)": 3.5, "r²SCAN-D4": -0.2, "ωB97M(2)": -6.1, "CCSD(T)": 1.1}, "spread_across_methods_in_powers_of_ten": 11.2, "in_ωB97M-V": {"set_by": "the products' parting", "ΔH_kJ_per_mol": 154, "log10_of_the_prefactor_of_exp(−ΔH/RT)_per_s": 19.1}}, "400 °C": {"log10_of_the_rate_per_s": {"ωB97M-V": 7.1, "PBE0-D3(BJ)": 5.8, "r²SCAN-D4": 2.6, "ωB97M(2)": -2.4, "CCSD(T)": 3.8}, "spread_across_methods_in_powers_of_ten": 9.5, "in_ωB97M-V": {"set_by": "the products' parting", "ΔH_kJ_per_mol": 153, "log10_of_the_prefactor_of_exp(−ΔH/RT)_per_s": 19.0}}}, "species": [{"species": "MnCp(CO)2(N2)", "name": "dicarbonyl(cyclopentadienyl)(dinitrogen)manganese", "formula": "C7H5MnN2O2", "spin": "singlet", "spins_tried": ["singlet", "triplet", "quintet"], "starts_relaxed": {"by the learned potential": 34, "by DFT, until clearly higher": 4}, "in_PBE0-D3(BJ)": {"bonds_to_the_centre": [{"ligand": "Cp", "count": 1, "binds": "by 5 of its 5 possible donor atoms", "distances_Å": {"Mn–C": [2.117, 2.117, 2.139, 2.139, 2.145]}, "sum_of_those_bonds'_orders": 1.3, "ligand's_intrinsic_charge_e": -0.3}, {"ligand": "CO", "count": 2, "distances_Å": {"Mn–C": 1.779}, "bond_order": 1.02, "relaxed_force_constant_N_per_m": 322, "ligand's_intrinsic_charge_e": -0.12}, {"ligand": "N2", "count": 1, "distances_Å": {"Mn–N": 1.845}, "bond_order": 0.59, "relaxed_force_constant_N_per_m": 226, "ligand's_intrinsic_charge_e": -0.05}], "angles_degrees": {"C–Mn–C": [92], "C–Mn–Cp": [123], "C–Mn–N": [94], "Cp–Mn–N": [123]}, "centre's_charge_e": {"intrinsic": 0.59, "Bader": 0.99}, "dipole_moment_D": 3.01, "highest_filled_level_eV": -6.49, "orbital_gap_eV": 5.91, "zero_point_energy_kJ_per_mol": 294.5, "entropy_at_298_K_J_per_mol_K": 430, "strongest_harmonic_infrared_bands_[cm⁻¹,km/mol]": [[628, 86], [648, 83], [2053, 1032], [2096, 920], [2328, 453]], "atoms_Å": "Mn 0.000 0.000 0.000; C 0.667 1.722 -1.080; C 1.771 1.133 -0.425; C 1.534 1.134 0.968; C 0.261 1.738 1.181; C -0.271 2.098 -0.075; H 0.558 1.869 -2.142; H 2.637 0.711 -0.912; H 2.197 0.757 1.729; H -0.216 1.892 2.136; H -1.223 2.575 -0.243; C -0.577 -0.887 1.431; O -0.950 -1.398 2.385; C -1.541 -0.231 -0.858; O -2.546 -0.314 -1.402; N 0.796 -1.481 -0.759; N 1.307 -2.343 -1.221"}}, {"species": "MnCp(CO)(N2)", "name": "carbonyl(cyclopentadienyl)(dinitrogen)manganese", "formula": "C6H5MnN2O", "spin": "triplet", "⟨S²⟩_in_ωB97M-V": 2.048, "spins_tried": ["singlet", "triplet", "quintet"], "electronic_energies_of_other_low_spins_over_this_one_kJ_per_mol": {"broken-symmetry singlet (a mixture of spins, with ⟨S²⟩ = 0.75 in ωB97M-V)": {"ωB97M-V": 34.9, "PBE0-D3(BJ)": 38.3, "r²SCAN-D4": 24.0, "ωB97M(2)": 15.5}}, "starts_relaxed": {"by the learned potential": 56, "by DFT, until clearly higher": 4}, "in_PBE0-D3(BJ)": {"bonds_to_the_centre": [{"ligand": "Cp", "count": 1, "binds": "by 5 of its 5 possible donor atoms", "distances_Å": {"Mn–C": [2.132, 2.132, 2.182, 2.185, 2.187]}, "sum_of_those_bonds'_orders": 1.15, "ligand's_intrinsic_charge_e": -0.48}, {"ligand": "CO", "count": 1, "distances_Å": {"Mn–C": 1.791}, "bond_order": 1.1, "relaxed_force_constant_N_per_m": 296, "ligand's_intrinsic_charge_e": -0.21}, {"ligand": "N2", "count": 1, "distances_Å": {"Mn–N": 1.872}, "bond_order": 0.58, "relaxed_force_constant_N_per_m": 191, "ligand's_intrinsic_charge_e": -0.08}], "angles_degrees": {"C–Mn–Cp": [126], "C–Mn–N": [101], "Cp–Mn–N": [133]}, "centre's_charge_e": {"intrinsic": 0.76, "Bader": 1.0}, "centre's_intrinsic_spin_population": 2.08, "dipole_moment_D": 2.15, "highest_filled_level_eV": -5.67, "orbital_gap_eV": 3.45, "zero_point_energy_kJ_per_mol": 265.6, "entropy_at_298_K_J_per_mol_K": 410, "strongest_harmonic_infrared_bands_[cm⁻¹,km/mol]": [[557, 66], [604, 38], [823, 65], [2032, 1455], [2292, 605]], "atoms_Å": "Mn 0.000 0.000 0.000; C 1.341 1.195 1.149; C 1.628 -0.154 1.449; C 2.020 -0.799 0.251; C 2.028 0.164 -0.787; C 1.593 1.395 -0.249; H 1.026 1.954 1.847; H 1.519 -0.628 2.413; H 2.285 -1.840 0.150; H 2.279 -0.024 -1.820; H 1.500 2.330 -0.778; C -1.336 1.190 -0.057; O -2.125 2.026 -0.071; N -0.912 -1.584 -0.404; N -1.421 -2.536 -0.639"}}, {"species": "CO", "name": "carbon monoxide", "formula": "CO", "smiles": "[C-]#[O+]", "spin": "singlet"}], "notes_on_the_results": {"doubts": ["ωB97M-V's reaction energy is 43 kJ/mol below CCSD(T)'s 208 (both electronic), so the main value is unsure.", "The reaction energy by ωB97M(2) lies 65 kJ/mol outside the range of ωB97M-V, PBE0-D3(BJ) and r²SCAN-D4. Either side may be wrong, as where one determinant describes a species badly."]}, "run_times": ["search over shapes, conformers and spins, with the learned potential OrbMol-v2, 3 runs (2 to 17 atoms): 11 to 186 s each on 4 vCPUs (AMD EPYC, Intel Xeon).", "PBE0-D3(BJ) relaxations and vibrations, in the DFT code, 2 runs (15 to 17 atoms): 1,680 to 2,088 s each on 8 vCPUs (AMD EPYC).", "single points in four functionals, with PBE0's charges and bond orders, in the DFT code, 3 runs (15 to 17 atoms): 490 to 679 s each on 8 vCPUs (AMD EPYC, Intel Xeon).", "PBE0-D3(BJ) relaxations and vibrations, in the DFT code (2 atoms): 6 s on 4 vCPUs (AMD EPYC).", "single points in four functionals, with PBE0's charges and bond orders, in the DFT code (2 atoms): 9 s on 4 vCPUs (AMD EPYC).", "CCSD(T) in a triple-zeta basis, and MP2 in a quadruple-zeta one, in the DFT code (17 atoms): 1,012 s on 32 vCPUs (AMD EPYC).", "CCSD(T) in a triple-zeta basis, and MP2 in a quadruple-zeta one, in the DFT code (15 atoms): 136 s on one H200.", "CCSD(T) in a triple-zeta basis, and MP2 in a quadruple-zeta one, in the DFT code (2 atoms): 3 s on 4 vCPUs (AMD EPYC).", "PBE0-D3(BJ) single points of the two unrelaxed fragments, in the DFT code (15 atoms): 26 s on 8 vCPUs (AMD EPYC)."]}